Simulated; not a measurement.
{"formula": "BiSb2Se4", "space_group": "Cmcm", "property": "band gap", "method": {"name": "HSE06, without phonons or spin–orbit coupling, but for the values that name the coupling", "program": "dft", "known_error": "In our tests HSE06 closed several narrow gaps, of up to 0.3 eV, and an optical one of 0.75 eV. A zero can also be false where the real crystal has a lower symmetry."}, "notes": ["The calculation keeps the crystal's symmetry, so it could miss a gap that needs orbitals or charges to order, or atoms to pair."], "structure": {"cell": {"a": 4.134, "b": 13.321, "c": 13.884}, "sites": [["Bi", "4c", 0, 0.0999, 0.25], ["Sb", "8f", 0, 0.3641, 0.0577], ["Se", "4a", 0, 0, 0], ["Se", "4c", 0, 0.456, 0.25], ["Se", "8f", 0, 0.2718, 0.6217]], "relaxed_in": "r²SCAN+rVV10", "starting_structure": "a calculated one from the Alexandria database"}, "values": {"band_gap_eV": 0.0, "band_gap_with_spin_orbit_eV": 0.0}, "ground_state": {"method": "r²SCAN+rVV10", "program": "dft", "energy_above_hull_meV_per_atom": 106, "band_gap_eV": 0.0, "band_gap_with_spin_orbit_eV": 0.0, "magnetic_order": "none"}, "notes_on_the_results": {"notes": ["When HSE06 is made self-consistent with spin–orbit coupling, there is still no gap."]}, "run_times": {"this_property": ["HSE06 single point with band energies (14 atoms, 40 k-points, bands at 12 k-points): 6.6 min on 16 vCPUs (Intel Xeon).", "r²SCAN+SOC single point with band energies (14 atoms, 80 k-points, with a search for the band edges over many further k-points): 20 s on 16 vCPUs (AMD EPYC).", "HSE06+SOC single point with band energies (14 atoms, 40 k-points, bands at 3 k-points): 7.1 min on 16 vCPUs (AMD EPYC).", "r²SCAN single point, 2 runs (14 atoms): 20 s (24 k-points) and 21 s (240 k-points) on 4 vCPUs.", "r²SCAN single point with band energies (14 atoms, 180 k-points, bands at 130 k-points): 2.4 min on 4 vCPUs (Intel Xeon Platinum 8488C).", "Together these used 3.9 vCPU-hours."]}}